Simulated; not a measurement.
{"formula": "Sr2SnBiN", "space_group": "P4/mmm", "property": "orbital make-up of the electronic states", "method": {"name": "r²SCAN+rVV10, with Löwdin's projections of the states", "program": "our DFT code", "known_error": "In our tests on 61 crystals, our DFT code and VASP agreed within 0.05 eV on a centre and 1 point on a share nine times in ten, but another choice of orbitals often changes a share by 10 to 60% of itself, and typically moves a centre by 0.1 eV, or by 0.3 for an early metal's d and 0.7 for a metal's p."}, "notes": ["Our DFT code projects the states on free atoms' orbitals, made orthogonal by Löwdin's method, and our own script averages over energy, so counts and shares are approximate.", "A shell's centre is the mean energy of the middle 80% of its filled states, over all its element's atoms, and its marks are the means around their 10% and 90% points. Its count includes its share of the bonds, so a formally empty shell has one too.", "What a shell has below the lowest energy that is counted, as in the 2s bands of N, O and F, is left out, so its count can be short.", "Energies are from the Fermi level, and states are counted down to −12 eV, or −17 for Sn 5s and Bi 6s. A shell may have gaps between its marks, so its centre is a mean and needn't be a level. Weight in a distant band can pull a mark far out, and the centre too.", "Densities of states are of both spins, and are converged to about 5%, except beside narrow peaks and in dips. Those at the Fermi level are averaged over about 0.1 eV, so beside a steep edge they take in its tail.", "The rest of the states lies in shells that aren't named, such as most elements' outer s, or in no orbital, as between the atoms. Most metals' empty p shells aren't projected on, so their neighbours' counts and shares take in part of that weight.", "The empty d shell of Sr is projected on for the shares, and not for the counts.", "The d shell of Sr is wide enough to take in part of the neighbours' states, so its weight at the Fermi level can be too high.", "These states are calculated without spin–orbit coupling, which would split Bi 6p and Sn 5p."], "structure": {"cell": {"a": 5.283, "c": 4.638}, "sites": [["Sr", "2e", 0, 0.5, 0.5], ["Sn", "1a", 0, 0, 0], ["Bi", "1c", 0.5, 0.5, 0], ["N", "1b", 0, 0, 0.5]], "relaxed_in": "r²SCAN+rVV10", "starting_structure": "a calculated one from the Alexandria database"}, "values": {"filled_shells": {"Sn 5s": {"electrons_per_atom": 1.6, "centre_eV": -6.75, "lower_mark_eV": -9.8, "upper_mark_eV": -1.7}, "Sn 5p": {"electrons_per_atom": 2.2, "centre_eV": -2.68, "lower_mark_eV": -5.1, "upper_mark_eV": -0.4}, "Bi 6s": {"electrons_per_atom": 1.8, "centre_eV": -10.76, "lower_mark_eV": -10.9, "upper_mark_eV": -9.2}, "Bi 6p": {"electrons_per_atom": 4.3, "centre_eV": -2.08, "lower_mark_eV": -3.6, "upper_mark_eV": -1.0}, "N 2p": {"electrons_per_atom": 4.4, "centre_eV": -2.61, "lower_mark_eV": -5.4, "upper_mark_eV": -1.2}}, "states_at_the_fermi_level_per_eV_per_atom": 0.24, "mean_states_per_eV_per_atom_in_ranges_from_the_fermi_level": {"−1.5 to 0 eV": 0.36, "−0.3 to 0 eV": 0.18, "0 to 0.3 eV": 0.27, "0 to 1.5 eV": 0.31}, "shares_at_the_fermi_level_percent": {"Sn 5p": 38, "N 2p": 21, "Sr 4d": 20, "Bi 6p": 9, "Sn 5s": 4, "Bi 6s": 3, "the rest": 5}, "states_at_the_fermi_level_per_eV_per_atom_of_its_element": {"Sr 4d": 0.12, "Sn 5s": 0.051, "Sn 5p": 0.46, "Bi 6s": 0.04, "Bi 6p": 0.11, "N 2p": 0.26}}, "ground_state": {"method": "r²SCAN+rVV10", "program": "our DFT code", "energy_above_hull_meV_per_atom": 99, "magnetic_order": "none"}, "notes_on_the_results": {"notes": ["Within 1.5 eV of the Fermi level the density of states, per eV and atom and averaged over about 0.1 eV, is highest (0.70) at the lower end of that range. Within 1.5 eV of the Fermi level it is lowest (0.16) at −0.25 eV."]}, "run_times": {"this_property": ["Our DFT code, r²SCAN+rVV10 single point with density of states, 2 runs (5 atoms, 392 k-points, 2,366-point k-mesh for the density of states): 46 to 51 s each on 4 vCPUs (Intel Xeon).", "Of these, the runs added for the analysis of the shells (methods run: r²SCAN+rVV10) used 3.4 vCPU-minutes.", "Of these, the runs added for the analysis of the Fermi level (methods run: r²SCAN+rVV10) used 3.1 vCPU-minutes.", "A calculation may also rest on runs that weren't added for it."]}}